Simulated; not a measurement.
{"material": "amorphous Si₉₀H₁₀ at 2.313 g/cm³", "family": "covalent amorphous films", "design": {"base": "Si", "second": "H", "second_percent": 10, "third": null, "third_percent": 0, "fourth": null, "fourth_percent": 0, "packing": 101}, "nominal_atomic_percent": {"H": 10.0, "Si": 90.0}, "method": "One cell of this glass, which learned potentials quenched from the melt and DFT then relaxed. One cell's values scatter about the glass's. Springs hindered gas molecules from forming while it was hot, and where there is Si they also hinder any O from bonding to C or H. The density is an input. So fast a quench leaves far more dangling bonds than a real film has, and the composition may really crystallise or unmix. VASP then calculated the cells in r²SCAN+rVV10 at one k-point, without spin. A cell counts as relaxed if no force is over 0.15 eV/Å. A learned potential proposes how the ions follow a strain or a field, and directions in which it slides are pinned. That can leave one cell's modulus a fifth too high. The moduli are Voigt's averages, an upper bound. Neighbours are counted within 0.4 Å of the sum of their covalent radii but not across four-membered rings, and their means are over the atoms other than hydrogen. The mean bond length averages each kind of bond's median, and leaves out bonds to hydrogen. The formation energy is from the elements' crystals and molecules, whose runs had their own cutoff and k-meshes, with no correction. The electrons' responses are plain r²SCAN's. The spectrum is of independent electrons on a finer mesh, with the empty bands raised by HSE06's shift. The index is at 633 nm, from ε∞ in a finite field, with that spectrum's dispersion. A defect's absorption can pull a cell's index below √ε∞.", "check_against_measurements": {"summary": "Against measurements on deposited films, at their measured densities, this method's mean error, and its root-mean-square error in a change, were: Young's modulus 15% high and 31% (9 cases, and 4 with no value); index 31% high and 76% (10 cases, and 7 with no value); dielectric constant κ 4% low and 23% (13 cases, and 1 with no value). Over amorphous materials of all sorts, they were 1% high and 2% for 50 bond lengths, and 1% high and 13% for 53 coordination numbers. The index did no better than predicting no change. No formation energy or thermal conductivity was compared.", "properties": {"Young's modulus": {"bar": "missed, with an error in a change of 31%, against a bar of 22% and 143% for predicting no change", "least_change_taken_as_resolved": "37%"}, "dielectric constant κ": {"bar": "missed, with an error in a change of 23%, against a bar of 15% and 40% for predicting no change", "least_change_taken_as_resolved": "27%"}, "mean bond length": {"bar": "missed, with an error in a change of 2.7% among films, against a bar of 2% and 22% for predicting no change", "least_change_taken_as_resolved": "4%"}, "mean coordination number": {"bar": "missed, with an error in a change of 13% (15% among films), against a bar of 10% and 69% for predicting no change", "least_change_taken_as_resolved": "17%"}}, "failed": {"refractive index": "an error in a change of 76%, against a bar of 3.5% and 18% for predicting no change"}}, "atoms_in_the_cell": {"H": 10, "Si": 96}, "density_g_per_cm3": 2.313, "youngs_modulus_gpa": 99.786, "mean_coordination": 4.0, "mean_bond_length_angstrom": 2.324, "formation_energy_ev_per_atom": 0.262, "pressure_gpa": 4.469, "bulk_modulus_gpa": 68.802, "shear_modulus_gpa": 39.652, "hse06_gap_between_levels_at_gamma_ev": 0.754, "failures": ["It gave no response to a field. Its ε∞ was very uneven or far too large, as a level in the gap can make it, and is left out."], "structure_from_the_learned_potential": {"cubic_cell_side_angstrom": 12.478, "positions_angstrom": {"H": [[9.466, 3.194, 9.642], [6.621, 12.151, 10.673], [9.037, 11.526, 8.359], [7.37, 1.328, 7.979], [4.208, 1.545, 11.023], [5.312, 1.883, 8.602], [9.726, 9.293, 9.241], [9.53, 10.994, 10.538], [7.416, 10.941, 7.008], [6.75, 9.164, 9.215]], "Si": [[4.918, 8.26, 1.472], [10.535, 8.71, 12.304], [11.003, 5.575, 11.668], [2.525, 5.498, 10.157], [6.556, 6.907, 2.377], [7.542, 6.274, 0.411], [10.586, 12.326, 0.657], [11.939, 3.492, 11.641], [6.042, 0.902, 1.025], [2.273, 3.914, 4.358], [0.446, 12.241, 5.304], [9.527, 5.245, 0.95], [8.538, 7.871, 3.208], [6.405, 3.169, 0.56], [11.962, 8.543, 3.23], [6.85, 8.156, 10.315], [5.81, 1.769, 5.061], [2.957, 1.836, 11.784], [9.376, 11.196, 2.223], [3.214, 6.274, 8.059], [4.153, 2.845, 8.697], [8.558, 11.988, 4.226], [4.584, 3.816, 4.905], [8.248, 4.452, 4.341], [6.156, 5.403, 4.095], [8.652, 3.118, 0.946], [2.993, 10.67, 12.148], [1.258, 5.901, 5.111], [10.739, 10.814, 11.395], [10.121, 9.088, 2.071], [7.365, 5.961, 9.689], [8.223, 8.417, 12.13], [4.219, 5.74, 11.643], [10.315, 2.257, 10.436], [11.89, 5.277, 3.695], [1.564, 12.419, 11.748], [1.304, 9.935, 2.996], [0.653, 2.364, 8.785], [4.72, 8.378, 5.833], [7.624, 10.399, 0.868], [6.305, 4.847, 11.439], [11.762, 8.588, 5.509], [12.399, 4.263, 7.618], [11.443, 0.826, 9.052], [4.925, 7.951, 11.628], [4.357, 12.412, 4.924], [7.605, 1.922, 6.634], [3.305, 9.058, 10.45], [1.596, 3.383, 10.651], [2.93, 7.441, 4.565], [2.568, 12.266, 6.4], [3.9, 8.588, 8.091], [8.315, 4.106, 6.643], [2.421, 10.104, 7.186], [1.812, 3.807, 2.062], [1.778, 9.055, 0.907], [11.613, 10.695, 6.507], [1.027, 2.94, 6.06], [9.147, 1.285, 12.112], [1.008, 6.267, 7.391], [3.452, 2.249, 1.635], [8.389, 8.242, 5.482], [1.56, 9.153, 5.227], [10.289, 7.969, 8.863], [6.679, 5.456, 7.547], [12.417, 7.331, 12.412], [10.116, 12.129, 7.534], [3.412, 5.315, 1.304], [9.706, 5.891, 3.243], [8.851, 2.604, 3.14], [7.092, 1.037, 3.219], [6.519, 6.964, 5.837], [5.016, 3.926, 2.259], [5.73, 10.21, 2.297], [7.568, 10.415, 5.624], [5.462, 10.322, 4.661], [11.707, 1.736, 5.211], [4.587, 4.557, 7.23], [0.23, 0.518, 1.114], [10.232, 5.065, 7.539], [2.488, 1.784, 7.522], [10.187, 7.321, 6.647], [9.541, 0.962, 5.762], [12.362, 2.774, 1.332], [0.479, 10.169, 8.349], [4.387, 11.726, 1.238], [11.21, 2.969, 3.32], [1.453, 7.521, 10.654], [1.039, 12.156, 3.08], [9.704, 5.914, 9.715], [0.118, 7.942, 8.807], [7.351, 12.284, 11.973], [0.058, 11.6, 10.155], [3.221, 0.324, 2.909], [0.488, 6.704, 2.163], [2.867, 7.38, 2.223]]}}, "structure_relaxed_by_dft": {"cubic_cell_side_angstrom": 12.478, "positions_angstrom": {"H": [[9.47, 3.19, 9.606], [6.7, 12.148, 10.625], [9.028, 11.574, 8.387], [7.361, 1.258, 7.963], [4.217, 1.632, 10.964], [5.374, 1.774, 8.393], [9.672, 9.3, 9.241], [9.554, 11.026, 10.536], [7.421, 10.999, 7.024], [6.712, 9.102, 9.151]], "Si": [[4.932, 8.442, 1.468], [10.532, 8.705, 12.322], [10.9, 5.546, 11.643], [2.522, 5.534, 10.183], [6.416, 6.912, 2.384], [7.484, 6.309, 0.438], [10.625, 12.342, 0.652], [11.902, 3.495, 11.637], [6.095, 0.908, 0.987], [2.234, 3.922, 4.314], [0.421, 12.218, 5.304], [9.463, 5.273, 0.976], [8.446, 7.878, 3.209], [6.448, 3.169, 0.593], [11.959, 8.544, 3.186], [6.843, 8.149, 10.301], [5.807, 1.763, 5.044], [2.965, 1.856, 11.764], [9.467, 11.231, 2.254], [3.149, 6.258, 8.055], [4.242, 2.747, 8.508], [8.592, 12.016, 4.243], [4.56, 3.785, 4.837], [8.189, 4.423, 4.343], [6.134, 5.427, 4.143], [8.686, 3.123, 0.995], [3.074, 10.694, 12.109], [1.259, 5.888, 5.128], [10.751, 10.808, 11.406], [10.084, 9.083, 2.085], [7.345, 5.933, 9.703], [8.228, 8.429, 12.112], [4.232, 5.764, 11.659], [10.309, 2.251, 10.421], [11.793, 5.278, 3.736], [1.589, 12.418, 11.751], [1.32, 9.967, 3.049], [0.643, 2.358, 8.815], [4.748, 8.405, 5.793], [7.749, 10.441, 0.846], [6.301, 4.824, 11.461], [11.779, 8.591, 5.484], [12.392, 4.227, 7.597], [11.445, 0.804, 9.066], [4.936, 7.971, 11.643], [4.356, 12.402, 4.927], [7.575, 1.91, 6.641], [3.317, 9.045, 10.442], [1.561, 3.42, 10.679], [2.923, 7.447, 4.605], [2.55, 12.245, 6.386], [3.873, 8.557, 8.058], [8.291, 4.1, 6.645], [2.398, 10.102, 7.216], [1.791, 3.809, 2.017], [2.673, 9.161, 1.355], [11.569, 10.681, 6.499], [1.049, 2.93, 6.025], [9.171, 1.309, 12.129], [0.942, 6.279, 7.407], [3.379, 2.207, 1.646], [8.41, 8.266, 5.491], [1.573, 9.187, 5.246], [10.252, 7.986, 8.855], [6.667, 5.467, 7.556], [12.314, 7.216, 12.367], [10.105, 12.141, 7.534], [3.451, 5.277, 1.291], [9.615, 5.9, 3.282], [8.858, 2.567, 3.186], [7.099, 1.007, 3.202], [6.54, 6.992, 5.861], [4.975, 3.84, 2.257], [5.908, 10.32, 2.28], [7.615, 10.442, 5.654], [5.523, 10.354, 4.633], [11.71, 1.729, 5.21], [4.572, 4.585, 7.219], [0.26, 0.55, 1.102], [10.228, 5.049, 7.498], [2.426, 1.747, 7.519], [10.214, 7.317, 6.636], [9.541, 1.012, 5.778], [12.328, 2.795, 1.322], [0.441, 10.158, 8.346], [4.457, 11.755, 1.227], [11.189, 2.958, 3.324], [1.428, 7.551, 10.701], [1.015, 12.179, 3.079], [9.672, 5.913, 9.663], [0.082, 7.941, 8.851], [7.407, 12.289, 11.935], [0.074, 11.582, 10.166], [3.221, 0.285, 2.905], [0.315, 6.64, 2.14], [2.588, 7.095, 2.319]]}}, "run_times": ["melt and quenches on learned NEPs in LAMMPS, and an anneal on PET-MAD-S 1.6, 6 runs (105 to 111 atoms): 2,386 to 4,616 s each on 4 vCPUs (AMD EPYC, Intel Xeon).", "r²SCAN+rVV10 relaxation in VASP, 6 runs (105 to 111 atoms): 187 to 644 s each on 16 vCPUs (AMD EPYC, Intel Xeon).", "r²SCAN response to a field in VASP, with no result: 55 s on 16 vCPUs (AMD EPYC).", "r²SCAN+rVV10 elastic constants in VASP, 6 runs (105 to 111 atoms): 444 to 885 s each on 16 vCPUs (AMD EPYC, Intel Xeon).", "HSE06 levels in VASP, 4 runs (105 to 111 atoms): 54 to 102 s each on 16 vCPUs (AMD EPYC, Intel Xeon).", "r²SCAN optical spectrum in VASP, 4 runs (105 to 111 atoms): 185 to 271 s each on 16 vCPUs (AMD EPYC, Intel Xeon).", "r²SCAN response to a field in VASP, 3 runs (105 to 111 atoms): 607 to 800 s each on 16 vCPUs (Intel Xeon).", "r²SCAN+rVV10 force constants in VASP, 3 runs (105 to 111 atoms): 320 to 567 s each on 16 vCPUs (AMD EPYC, Intel Xeon)."]}